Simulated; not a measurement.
{"formula": "Li2AgZnF6", "space_group": "P1", "property": "band gap", "method": {"name": "HSE06, without phonons or spin–orbit coupling", "program": "dft", "known_error": "We have no test on such magnets, and in our tests on 44 magnetic insulators of 3d metals HSE06 missed the measured gap by 0.7 eV on average."}, "notes": ["Whether the gap is direct is judged in the zone of the magnetic cell, which is twice as large as the crystal's primitive cell and folds its bands.", "The remaining notes are on the crystal's structure and ground state.", "r²SCAN can choose the wrong magnetic order, or give one to a crystal that really has none."], "structure": {"cell": {"a": 5.118, "b": 5.273, "c": 5.453, "alpha": 64.54, "beta": 89.72, "gamma": 61.42}, "sites": [["Li", "1a", 0, 0, 0], ["Li", "1a", 0.4756, 0.9792, 0.5128], ["Ag", "1a", 0.761, 0.4316, 0.3694], ["Zn", "1a", 0.2668, 0.4309, 0.8802], ["F", "1a", 0.0355, 0.5882, 0.1463], ["F", "1a", 0.214, 0.8729, 0.7207], ["F", "1a", 0.3132, 0.003, 0.1684], ["F", "1a", 0.5273, 0.2426, 0.6499], ["F", "1a", 0.6791, 0.2268, 0.1459], ["F", "1a", 0.8632, 0.5628, 0.66]], "relaxed_in": "r²SCAN", "starting_structure": "a calculated one from the Alexandria database"}, "values": {"band_gap_eV": 2.9, "gap_type": "indirect", "least_direct_gap_eV": 2.96, "sizes_of_the_largest_moments_within_atomic_spheres_μB": {"Ag": 0.63}}, "ground_state": {"method": "r²SCAN", "program": "dft", "energy_above_hull_meV_per_atom": 40, "band_gap_eV": 1.12, "magnetic_order": "antiferromagnetic"}, "run_times": {"this_property": ["HSE06 single point with band energies (20 atoms, 32 k-points, bands at 2 k-points, spin-polarised): 83 s on 16 vCPUs (Intel Xeon)."]}}